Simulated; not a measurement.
{"formula": "SrZn2GaAl", "space_group": "Imm2", "property": "relaxed structure and formation energy", "method": {"name": "r²SCAN", "program": "dft", "known_error": "On alloys and other crystals with few anions or none in our tests, it missed measured formation enthalpies by 0.05 eV per atom and volumes by 1.5% on average. Its competing phases and elements may have used any of our builds. Put on one zero, their energies agreed within 0.13 meV per atom in nine of ten, but about one magnetic run in fifty ended in another state."}, "notes": ["A learned potential took the relaxation's first steps, and DFT finished it. No distortion of lower symmetry was looked for, except any that an order of spins or orbitals brings, so the crystal may be unstable against one.", "The hull is built from a list of measured and predicted phases of these elements, in the same method. Most of those were relaxed by a learned potential and then loosely by DFT, which in a few left the potential's cell as it was.", "The states at the Fermi level are averaged over about 0.1 eV.", "A label such as Zn1 counts that element's sites, in the structure's order.", "Our list of phases has no other structure of this formula, so none was compared."], "values": {"formation_energy_eV_per_atom": -0.373, "energy_above_hull_meV_per_atom": 9, "cohesive_energy_eV_per_atom": 2.61, "band_gap_eV": 0.0, "states_at_fermi_level_per_eV_per_atom": 0.31, "unenhanced_sommerfeld_coefficient_mJ_per_K2_per_mol_of_atoms": 0.72, "density_g_per_cm3": 5.17, "volume_Å3_per_atom": 20.25, "magnetic_order": "none", "dimensions_of_bonding": 3, "is_polar": true, "nearest_neighbours_Å": {"Zn–Ga": 2.56, "Zn–Zn": 2.59, "Zn–Al": 2.6, "Sr–Ga": 3.28}, "neighbours": {"Sr": "4 Ga at 3.28 Å, 8 Zn (4 at 3.29, 2 at 3.49 and 2 at 3.50 Å) and 4 Al (2 at 3.49 and 2 at 3.50 Å)", "Zn1": "1 Ga at 2.56 Å, 2 Zn at 2.59 Å, 2 Al at 2.60 Å and 4 Sr at 3.29 Å", "Zn2": "2 Zn at 2.59 Å, 2 Ga at 2.61 Å, 4 Al at 3.03 Å and 4 Sr (2 at 3.49 and 2 at 3.50 Å) [distorted cuboctahedron]", "Ga": "3 Zn (1 at 2.56 and 2 at 2.61 Å), 2 Al at 2.61 Å and 4 Sr at 3.28 Å", "Al": "6 Zn (2 at 2.60 and 4 at 3.03 Å), 2 Ga at 2.61 Å and 4 Sr (2 at 3.49 and 2 at 3.50 Å) [distorted cuboctahedron]"}, "lowest_mixture_of_other_formulas": [{"formula": "SrZn2Al2", "space_group": "I4/mmm", "share_of_atoms": 0.314, "formation_energy_eV_per_atom": -0.329, "structure_is_by_analogy": true}, {"formula": "Sr4Zn51", "space_group": "R-3", "share_of_atoms": 0.256, "formation_energy_eV_per_atom": -0.219, "structure_is_from": "the Materials Project"}, {"formula": "SrGa2", "space_group": "P6/mmm", "share_of_atoms": 0.244, "formation_energy_eV_per_atom": -0.602, "structure_is_from": "the Materials Project"}, {"formula": "SrZnGaAl2", "space_group": "I4mm", "share_of_atoms": 0.186, "formation_energy_eV_per_atom": -0.411, "structure_is_from": "OQMD"}], "energy_above_that_mixture_meV_per_atom": 9}, "structure": {"cell": {"a": 4.269, "b": 4.291, "c": 11.053}, "sites": [["Sr", "2a", 0, 0, 0], ["Zn", "2a", 0, 0, 0.3833], ["Zn", "2b", 0, 0.5, 0.75], ["Ga", "2a", 0, 0, 0.6148], ["Al", "2b", 0, 0.5, 0.2507]], "relaxed_in": "r²SCAN", "before_relaxation": {"source": "a calculated one from the Alexandria database", "space_group": "Imm2", "cell": {"a": 4.299, "b": 4.36, "c": 11.124}, "sites": [["Sr", "2a", 0, 0, 0], ["Zn", "2a", 0, 0, 0.3831], ["Zn", "2b", 0, 0.5, 0.7472], ["Ga", "2a", 0, 0, 0.6145], ["Al", "2b", 0, 0.5, 0.2522]]}}, "notes_on_the_results": {"notes": ["The formation energy is relative to fcc Sr (ferromagnetic in r²SCAN, unlike the real metal; the moments lower that metal by about 8 meV per Sr atom), hcp Zn, α-Ga and fcc Al.", "No lower state came from starting with parallel spins."]}, "run_times": {"relaxation_and_ground_state": ["The learned potential PET-MAD, first guess at the structure, which DFT may not use (5 atoms): 9 s on 4 vCPUs (Intel Xeon).", "r²SCAN single point, 5 runs (5 atoms): from 8 s (320 k-points, light settings) to 16 s (864 k-points) on 4 vCPUs (AMD EPYC), summing to 58 s.", "r²SCAN relaxation (5 atoms, 432 k-points, 4 steps): 14 s on 4 vCPUs (AMD EPYC).", "r²SCAN single point with band energies (5 atoms, 480 k-points, bands at 348 k-points): 27 s on 4 vCPUs (AMD EPYC).", "Together these used 7.2 vCPU-minutes."]}}